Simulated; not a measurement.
{"title": "On LaCl₃(10-10), one La atom takes 2 NH₃", "sort": "ligand addition", "process": "A model of a step in thermal atomic layer etching. Materials and reagents are varied systematically, so this pair needn't be a known or workable etch.", "surface": "LaCl₃(10-10). The reacting atom is one of the top La atoms, chosen for its low coordination. It starts with 8 Cl as neighbours, of which no Cl is terminal.", "notation": "Each energy is that of its equation's right side less the left, so it's negative where energy is released. What isn't in square brackets is a gas.", "series": [{"series": "On chlorides, heavier halides and chlorinated surfaces, a metal atom takes 2 NH₃", "what_changes": "the surface", "here": "LaCl₃(10-10)"}, {"series": "On LaCl₃(10-10), one La atom takes 2 of a neutral base", "what_changes": "the ligand", "here": "NH₃"}, {"series": "On LaCl₃(10-10), one La atom takes one NH₃ after another", "what_changes": "their number", "here": 2}], "method": {"slab": "The slab was cut from the crystal, at r²SCAN+rVV10's lattice, as a stoichiometric and nonpolar one whose ending the learned potential PET-MAD chose. Both its sides were relaxed in r²SCAN+rVV10 before its lowest atoms were held. For this record DFT relaxed all but the 24 held atoms of the slab's 96 (La₂₄Cl₇₂), in a periodic cell of 14.92 by 15.09 Å at 60° (1.96 nm²) that is 32.5 Å high.", "dft": "Plane-wave PAW DFT in our DFT code, with a cutoff of 570 eV (around which the plane waves fade out), the Γ point alone, Gaussian smearing of 0.02 eV and a dipole correction. Each gas is one molecule in a box, at the same cutoff. Structures were converged on r²SCAN+rVV10's own forces, to 0.03 eV/Å unless a doubt says otherwise, by our optimiser, in which a learned potential only chooses the next point. Each energy is then a single point with a search for lower electronic states, magnetic ones included. The values in HSE06-D3(BJ), rev-vdW-DF2, RPBE and ωB97M-V are such single points on r²SCAN+rVV10's structures, and not those methods' own minima or saddles. RPBE has no dispersion term, so can put a state that dispersion binds, as it does a large adsorbed molecule, far too high.", "search": "Each changed surface was searched with the potential PET-MAD-S 1.6, learned from r²SCAN without spin, with D3(BJ) added, in 144 to 480 relaxations from random starts, short hot dynamics, ligands placed anew and hops of anions. Only forms in which every ligand is whole and bonded to the reacting atom, and no other metal atom has moved by over 1.6 Å, were counted. Those counts include a deeper search, from new starts and with more moves of anions, for the surface with 2 NH₃ on its La atom and the surface without its La atom and 3 Cl. The vacancy was also searched without the limit on moves, which gained 0.1 eV at most. Molecules' shapes and spins were searched with the learned potential OrbMol-v2. DFT relaxed the lowest one or few of each, and its own lowest is given. A lower form may exist.", "crystal": "The bulk crystal is LaCl₃ in the space group P6_3/m, relaxed in r²SCAN+rVV10, with a 4×4×5 mesh of k-points."}, "known_errors": ["This sort of step hasn't been checked against measurements on surfaces.", "A search with twice the effort and another seed led DFT to a form of one of the changed surfaces over 0.1 eV lower in 11 of 46 repeated cases (by up to 1.33 eV). Those repeats were made without any deeper search. On halides, slabs with 1.5 to 2.1 times the atoms changed 12 cases' energies by 0.076 eV on average (2.1% of their mean size), and by at most 0.22. VASP, on the same structures and where it found the same total moments, changed 26 cases' energies by 0.035 eV on average (1.3% of their mean size), and by at most 0.18. A finer k-mesh changed 24 cases' energies by 0.007 eV on average (0.2% of their mean size), and by at most 0.08.", "With two or more ligands on the atom, one search alone can miss a far lower form. ", "Molecules and crystals passed our check of the changes between like cases, against measured or tabulated enthalpies, which include the vibrations that these energies lack. r²SCAN+rVV10's mean errors, with their shares of the enthalpies' mean size, were 0.17 eV (5%) for 19 sublimations of halides, 0.10 eV (9%) for 13 gaseous dimers and adducts, 0.31 eV (33%) for 9 gas reactions that each exchange two to four F for Cl (half of it from InF₃ alone) and 0.33 eV (35%) for 4 reactions that form gaseous acetylacetonates. In the first two groups its values mostly lie above the enthalpies. On r²SCAN+rVV10's structures the four shares were 4, 8, 50 and 52% in HSE06-D3(BJ); 11, 10, 39 and 46% in rev-vdW-DF2; 43, 42, 41 and 53% in RPBE; 4, 5, 35 and 24% in ωB97M-V.", "Energies are electronic ones, extrapolated to no smearing, with no zero-point, thermal or entropy terms and no spin–orbit coupling. They hold for this slab and coverage, and the slab's size wasn't varied for this case.", "These are differences between minima. No barrier was calculated, nor any decomposition of the ligands, and each gas is the one written molecule, though some would condense or form larger ones."], "values": [{"quantity": "energy to take up the last ligand", "definition": "[the surface with 1 NH₃ on its La atom] + NH₃ → [the surface with 2 NH₃ on its La atom]", "eV": {"r²SCAN+rVV10": -0.61, "HSE06-D3(BJ)": -0.57, "rev-vdW-DF2": -0.53, "RPBE": -0.19, "ωB97M-V": -0.6}, "agreement": "The 4 methods with dispersion agree on the sign, and span 0.08 eV, or 13% of r²SCAN+rVV10's value. RPBE, without dispersion, has the same sign as r²SCAN+rVV10."}, {"quantity": "energy for the atom to leave with its ligands", "definition": "[the surface with 2 NH₃ on its La atom] → [the surface without its La atom and 3 Cl] + LaCl₃(NH₃)₂", "eV": {"r²SCAN+rVV10": 4.47, "HSE06-D3(BJ)": 4.58, "rev-vdW-DF2": 4.01, "RPBE": 1.36, "ωB97M-V": 4.94}, "agreement": "The 4 methods with dispersion agree on the sign, and span 0.93 eV, or 21% of r²SCAN+rVV10's value. RPBE, without dispersion, has the same sign as r²SCAN+rVV10."}, {"quantity": "energy for the atom to leave as its plain halide", "definition": "[the starting surface] → [the surface without its La atom and 3 Cl] + LaCl₃", "eV": {"r²SCAN+rVV10": 4.93, "HSE06-D3(BJ)": 5.1, "rev-vdW-DF2": 4.51, "RPBE": 2.21, "ωB97M-V": 5.44}, "agreement": "The 4 methods with dispersion agree on the sign, and span 0.93 eV, or 19% of r²SCAN+rVV10's value. RPBE, without dispersion, has the same sign as r²SCAN+rVV10."}, {"quantity": "energy of the whole removal from this site", "definition": "[the starting surface] + 2 NH₃ → [the surface without its La atom and 3 Cl] + LaCl₃(NH₃)₂", "eV": {"r²SCAN+rVV10": 2.63, "HSE06-D3(BJ)": 2.8, "rev-vdW-DF2": 2.34, "RPBE": 0.46, "ωB97M-V": 3.07}, "agreement": "The 4 methods with dispersion agree on the sign, and span 0.73 eV, or 28% of r²SCAN+rVV10's value. RPBE, without dispersion, has the same sign as r²SCAN+rVV10."}, {"quantity": "energy of the whole removal from the bulk crystal", "definition": "[one La atom's share of the bulk crystal] + 2 NH₃ → LaCl₃(NH₃)₂", "eV": {"r²SCAN+rVV10": 1.19, "HSE06-D3(BJ)": 1.35, "rev-vdW-DF2": 1.02, "RPBE": -0.25, "ωB97M-V": 1.43}, "agreement": "The 4 methods with dispersion agree on the sign, and span 0.41 eV, or 34% of r²SCAN+rVV10's value. RPBE, without dispersion, has the opposite sign to r²SCAN+rVV10."}], "notes": ["In the search for the surface with 2 NH₃ on its La atom, the learned potential met a form 0.45 eV below its own lowest, in which a ligand was no longer bonded to the reacting atom, and which DFT didn't calculate. That form was passed over, so the state may be metastable."], "states": {"about": "All of these are r²SCAN+rVV10's, unless a key names another method. An atom's number is its place in the cell, and a bonded neighbour is any atom within about 1.3 times the sum of the covalent radii. A slab's gap and edges are those of the whole thin slab at its k-points, surface states and underside included, so they aren't the material's own. Where a molecule has no bound empty level, its LUMO is a state of its box. The dipole is the whole cell's, and is positive where its positive end is on top. Numbers differ from state to state. Positions are those of the reacting atom, its ligands and their bonded neighbours, or of the atoms around a vacancy, with the vacuum along +z.", "each": [{"state": "the starting surface", "formula": "La₂₄Cl₇₂", "bonded_neighbours_Å": {"La22": "8 Cl at 2.87 to 3.00"}, "bonds_that_tie_it_to_the_surface_Å": {"La22": [2.87, 2.87, 2.89, 2.93, 2.95, 2.95, 3.0, 3.0]}, "bader_charges_e": {"La22": 2.14}, "gap_eV": {"r²SCAN+rVV10": 4.34, "HSE06-D3(BJ)": 5.71}, "band_edges_from_the_vacuum_eV": {"r²SCAN+rVV10": {"highest_filled": -8.01, "lowest_empty": -3.68}, "HSE06-D3(BJ)": {"highest_filled": -8.57, "lowest_empty": -2.87}}, "dipole_e_Å": -0.01, "positions_Å": "La22 11.19 1.09 16.20; Cl56 10.42 -1.09 14.37; Cl57 13.23 -1.09 16.48; Cl65 12.98 1.09 13.88; Cl75 10.42 3.28 14.37; Cl76 13.23 3.28 16.48; Cl77 8.31 1.09 15.90; Cl85 10.32 -1.09 17.85; Cl89 10.31 3.28 17.85"}, {"state": "the surface with 1 NH₃ on its La atom", "formula": "La₂₄NH₃Cl₇₂", "other_starts_relaxed_by_dft_lie_higher_by_eV": [0.0, 0.0], "bonded_neighbours_Å": {"La22": "N97 2.62, 8 Cl at 2.93 to 3.05"}, "bonds_that_tie_it_to_the_surface_Å": {"La22": [2.93, 2.94, 2.94, 2.96, 3.01, 3.02, 3.05, 3.05]}, "ligands'_bonds_to_metal_atoms_Å": ["NH₃: N97–La22 2.62"], "rise_from_its_starting_place_Å": 0.13, "bader_charges_e": {"La22": 2.15, "N97": -1.14, "sum over the ligands": 0.08}, "gap_eV": {"r²SCAN+rVV10": 4.35, "HSE06-D3(BJ)": 5.71}, "dipole_e_Å": 0.37}, {"state": "the surface with 2 NH₃ on its La atom", "formula": "La₂₄N₂H₆Cl₇₂", "other_starts_relaxed_by_dft_lie_higher_by_eV": [0.0, 0.0, 0.08], "bonded_neighbours_Å": {"La22": "N97 2.62, N101 2.70, 8 Cl at 2.94 to 3.22"}, "bonds_that_tie_it_to_the_surface_Å": {"La22": [2.94, 3.03, 3.03, 3.09, 3.09, 3.15, 3.15, 3.22]}, "ligands'_bonds_to_metal_atoms_Å": ["NH₃: N97–La22 2.62", "NH₃: N101–La22 2.70"], "rise_from_its_starting_place_Å": 0.42, "bader_charges_e": {"La22": 2.18, "N97": -1.14, "N101": -1.12, "sum over the ligands": 0.15}, "gap_eV": {"r²SCAN+rVV10": 4.34, "HSE06-D3(BJ)": 5.71}, "band_edges_from_the_vacuum_eV": {"r²SCAN+rVV10": {"highest_filled": -7.37, "lowest_empty": -3.02}, "HSE06-D3(BJ)": {"highest_filled": -7.93, "lowest_empty": -2.21}}, "dipole_e_Å": 0.7, "positions_Å": "La22 11.09 1.09 16.62; Cl56 10.38 -1.04 14.59; Cl57 13.20 -1.16 16.49; Cl65 12.94 1.09 13.99; Cl75 10.38 3.22 14.59; Cl76 13.20 3.35 16.48; Cl77 8.22 1.09 15.96; Cl85 10.48 -1.60 18.14; Cl89 10.48 3.78 18.14; N97 12.69 1.10 18.69; H98 13.65 1.11 18.36; H99 12.58 0.26 19.27; H100 12.56 1.92 19.27; N101 9.42 1.09 18.73; H102 8.83 0.26 18.71; H103 8.82 1.91 18.70; H104 9.87 1.11 19.64"}, {"state": "NH₃", "formula": "NH₃", "bader_charges_e": {"N1": -1.05}}, {"state": "the surface without its La atom and 3 Cl", "formula": "La₂₃Cl₆₉", "other_starts_relaxed_by_dft_lie_higher_by_eV": [0.01, 0.19, 0.56], "bonded_neighbours_Å": {"Cl55": "La13 2.77, La14 2.88", "Cl73": "La21 2.77, La20 2.88", "Cl63": "La17 2.80, La16 2.80", "Cl85": "La20 2.76, La16 2.98", "Cl81": "La14 2.76, La17 2.98", "La14": "Cl81 2.76, Cl54 2.85, Cl55 2.88, Cl59 2.89, Cl82 2.90, Cl56 2.90, Cl76 2.94", "La20": "Cl85 2.76, Cl61 2.85, Cl73 2.88, Cl84 2.89, Cl68 2.89, Cl70 2.90, Cl69 2.93", "La16": "9 Cl at 2.80 to 3.09"}, "gap_eV": {"r²SCAN+rVV10": 4.16, "HSE06-D3(BJ)": 5.48}, "dipole_e_Å": 0.16, "positions_Å": "La14 18.58 9.74 15.98; La16 22.20 16.32 14.21; La20 18.58 18.67 15.98; Cl55 17.50 12.23 15.02; Cl63 20.38 14.20 14.05; Cl73 17.50 16.18 15.02; Cl81 20.50 11.62 16.61; Cl85 20.50 16.79 16.61"}, {"state": "LaCl₃(NH₃)₂", "formula": "LaN₂H₆Cl₃", "bonded_neighbours_Å": {"La1": "Cl2 2.63, Cl4 2.65, Cl3 2.65, N5 2.68, N9 2.68"}, "bader_charges_e": {"La1": 2.09, "Cl2": -0.74, "Cl3": -0.74, "Cl4": -0.74, "N5": -1.14, "N9": -1.14}, "homo_lumo_gap_eV": {"r²SCAN+rVV10": 5.33, "HSE06-D3(BJ)": 6.42}, "positions_Å": "La1 9.14 9.26 8.79; Cl2 9.45 10.05 6.30; Cl3 7.41 7.34 9.39; Cl4 10.54 10.37 10.74; N5 7.20 10.83 9.74; H6 7.57 11.31 10.55; H7 6.45 10.22 10.06; H8 6.78 11.53 9.14; N9 10.93 7.29 9.09; H10 11.53 7.55 9.87; H11 11.53 7.02 8.32; H12 10.41 6.46 9.38"}, {"state": "LaCl₃", "formula": "LaCl₃", "bonded_neighbours_Å": {"La1": "Cl3 2.58, Cl4 2.58, Cl2 2.58"}, "bader_charges_e": {"La1": 2.07, "Cl4": -0.69}}]}, "run_times": ["r²SCAN+rVV10 relaxation in our DFT code, with the learned potential PET-MAD choosing the steps, 16 runs (92 to 104 atoms): 38 to 1,665 s each on 16 vCPUs (AMD EPYC, Intel Xeon).", "r²SCAN+rVV10 single point in our DFT code, with a search for lower electronic states, 16 runs (92 to 104 atoms): 76 to 333 s each on 16 vCPUs (AMD EPYC, Intel Xeon).", "search for low forms with the learned potential PET-MAD and D3(BJ), 7 runs (92 to 104 atoms): 737 to 2,102 s each on 16 vCPUs (AMD EPYC, Intel Xeon).", "search for low forms with the learned potential PET-MAD and D3(BJ) (96 atoms): 1,406 s on 32 vCPUs (AMD EPYC).", "rev-vdW-DF2 single point in our DFT code, with a search for lower electronic states, 5 runs (92 to 104 atoms): 58 to 390 s each on 16 vCPUs (AMD EPYC, Intel Xeon).", "RPBE single point in our DFT code, with a search for lower electronic states, 5 runs (92 to 104 atoms): 40 to 103 s each on 16 vCPUs (AMD EPYC, Intel Xeon).", "HSE06-D3(BJ) single point in our DFT code, with a search for lower electronic states, 3 runs (92 to 96 atoms): 18 to 22 s each on one H200.", "ωB97M-V single point in our DFT code, with a search for lower electronic states, 3 runs (96 to 104 atoms): 46 to 78 s each on one H100.", "HSE06-D3(BJ) single point in our DFT code, with a search for lower electronic states, 2 runs (100 to 104 atoms): 499 to 744 s each on 16 vCPUs (AMD EPYC).", "a run of our DFT code that needed more memory (104 atoms): 386 s on 16 vCPUs (AMD EPYC).", "search for a molecule's low forms with the learned potential OrbMol-v2, 3 runs (4 to 12 atoms): 12 to 20 s each on 8 vCPUs (AMD EPYC, Intel Xeon).", "r²SCAN+rVV10 relaxation of a molecule in our DFT code, with the learned potential OrbMol-v2 choosing the steps, 3 runs (4 to 12 atoms): 15 to 83 s each on 16 vCPUs (AMD EPYC, Intel Xeon).", "r²SCAN+rVV10 single point of a molecule in our DFT code, with a search for lower electronic states, 3 runs (4 to 12 atoms): 36 to 203 s each on 8 vCPUs (AMD EPYC, Intel Xeon).", "rev-vdW-DF2 single point of a molecule in our DFT code, with a search for lower electronic states, 3 runs (4 to 12 atoms): 23 to 56 s each on 8 vCPUs (AMD EPYC).", "RPBE single point of a molecule in our DFT code, with a search for lower electronic states, 3 runs (4 to 12 atoms): 12 to 33 s each on 8 vCPUs (AMD EPYC).", "HSE06-D3(BJ) single point of a molecule in our DFT code, with a search for lower electronic states, 2 runs (4 atoms): 23 to 31 s each on 8 vCPUs (AMD EPYC).", "ωB97M-V single point of a molecule in our DFT code, with a search for lower electronic states, 2 runs (4 atoms): 68 to 78 s each on 8 vCPUs (AMD EPYC).", "ωB97M-V single point in our DFT code, with a search for lower electronic states, 2 runs (92 atoms): 45 to 48 s each on one H200.", "HSE06-D3(BJ) single point of a molecule in our DFT code, with a search for lower electronic states (12 atoms): 105 s on 16 vCPUs (Intel Xeon).", "ωB97M-V single point of a molecule in our DFT code, with a search for lower electronic states (12 atoms): 196 s on 16 vCPUs (Intel Xeon).", "r²SCAN+rVV10 single point of the bulk crystal in our DFT code, with a search for lower electronic states (8 atoms): 7 s on 16 vCPUs (AMD EPYC).", "rev-vdW-DF2 single point of the bulk crystal in our DFT code, with a search for lower electronic states (8 atoms): 5 s on 16 vCPUs (AMD EPYC).", "RPBE single point of the bulk crystal in our DFT code, with a search for lower electronic states (8 atoms): 5 s on 16 vCPUs (AMD EPYC).", "HSE06-D3(BJ) single point of the bulk crystal in our DFT code, with a search for lower electronic states (8 atoms): 97 s on 16 vCPUs (AMD EPYC).", "ωB97M-V single point of the bulk crystal in our DFT code, with a search for lower electronic states (8 atoms): 18 s on one H200."]}